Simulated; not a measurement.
{"material": "Hf0.5Zr0.5O2 with Ge on 6.25% of the cation sites, as a (111) film at -1% biaxial strain", "series": ["Hf0.5Zr0.5O2 with 2 X on cation sites, in a cell of 32 formula units, as a (111) film at -1% strain: the element X changes", "Hf0.5Zr0.5O2 with 2 Ge on cation sites, in a cell of 32 formula units, as a (111) film: the strain changes", "Fluorite oxides with 2 Ge on cation sites, in a cell of 32 formula units, as a (111) film at -1% strain: the host changes"], "method": "Plane-wave PAW DFT in our DFT code, with static nuclei, in a neutral periodic cell of 32 formula units, Hf15Zr15Ge2O64. Structures were searched with the learned potential PET-MAD, which also proposed the steps, and relaxed on r²SCAN+rVV10's forces at the k-point (¼, ¼, ¼). Values in r²SCAN, PBEsol and LDA are each relaxed again in that functional, on its own lattice, and HSE06's are single points on the r²SCAN+rVV10 structures. Energies, gaps and charges are taken on four k-points that include Γ, after a search for lower electronic states, which also tries spin in the main method, and in the others if the gap is narrow. A gap is between the last filled and the first empty level there, a defect's included. The smooth cutoff is centred at 570 eV, or 510 eV in HSE06. The film is a bulk cell with no surfaces, whose plane is held at this strain from the same composition's stress-free polar phase (positive is tensile). It can stretch and shear out of that plane. The polar phase's long axis is a, its polar and spacer layers alternate along b, and its polar axis is c. Space groups are those of the pure oxides. Each phase was tested for a plateau by relaxing its atoms further, towards 0.001 eV/Å, and then its cell if they moved, and any fall of over 0.5 meV per formula unit was kept. The cations are in one fixed quasi-random arrangement. Coordinations are Hoppe's effective ones, with their weighted bond lengths. The search for the tetragonal phase leans against forms in which Hf and Zr lose their eighth bond, and of two searches for a sevenfold phase, one that keeps it whole is preferred to one that half collapses. Each rival phase is clamped to the same plane, in the lowest of the orientations that fit it best. The polar phase has the film's named orientation, and is listed again in its own lowest one, which is the fair match for its rivals. Lattices are in the first one's axes. The orientations that are tried follow the pure phase's shape and symmetry, so with dopants or vacancies an untried one can lie lower. The other methods keep the main one's orientations, which needn't be their lowest, as the functionals differ in how far they favour a denser one. A phase that wasn't found may last in an orientation that fits less well. Two cells' levels are lined up by the mean electrostatic potential at their O atoms. There is no vibrational, surface or interface energy.", "known_errors": ["The checks against measurements give mean differences, for r²SCAN+rVV10 unless another method is named. Our marks were set beforehand. A value's is in brackets, and changes between compositions or stresses have to be within 50% of their size, with 80% going the right way.", "The polar phase's lattice constants, against measured ones of HfO2 with Ce, Y or Zr and of ZrO2: 0.6% off on 16 values (mark 1%). This met our marks.", "The HSE06 gap, against a film of Hf0.5Zr0.5O2: 6% too high on 1 value (mark 10%). This met our marks.", "The tetragonal phase's energy over the monoclinic's at 0 K, against the heats of that change in hot HfO2 and ZrO2: 28% too high on 2 values (mark 30%); the change is 98% off. This missed our marks.", "Whether the dopants with which one lab found a high remanent polarisation (Y, La, Sr, Ba, Nd, Sm and Er) favour polar over monoclinic HfO2, at 6.25%, more than those with a low one (Al, Ga, In, Mg, Co and Ni): 42 of 42 pairs go the right way. This met our marks. The order within either group wasn't tested.", "Which way HfO2's phases move with more Y, Sr, Ba, Mg or Ce, against experiment: 5 of 6 go the right way. This met our marks. The wrong one is Mg's.", "Other dopants weren't checked, nor the effects of vacancies or strain.", "VASP's r²SCAN+rVV10 differs by 6% on 23 energies (of 36 meV per formula unit on average).", "In undoped crystals, on 33 energies (of 47 meV per formula unit on average), the differences from the RPA are 6% for r²SCAN+rVV10, 33% for r²SCAN, 13% for PBEsol, 35% for LDA and 50% for HSE06.", "A doped cell's stress-free phases are searched twice, the second time harder. So a lower form may remain.", "Another quasi-random arrangement of the dopants changed 84 energies between phases by 24% on average, and 28 meV per formula unit at most."], "doubts": ["Some of these results are doubtful; see the notes after them."], "lowest_of_these": {"r²SCAN+rVV10": "tetragonal", "r²SCAN": "monoclinic", "PBEsol": "monoclinic or tetragonal (within 2 meV)", "LDA": "tetragonal", "HSE06": "monoclinic"}, "phases": {"polar orthorhombic (Pca2₁)": {"search": "PET-MAD relaxed 17 starts, of which 17 kept this phase, and r²SCAN+rVV10 refined 2.", "r²SCAN+rVV10": {"a_b_c_A": [5.261, 4.993, 5.03], "angles_deg": [89.4, 89.3, 89.3], "volume_per_cation_site_A3": 33.03, "by_element": {"Ge": {"coordination": 5.5, "bond_A": 1.911, "bader_charge_e": 2.52}, "Hf": {"coordination": 6.5, "bond_A": 2.114, "bader_charge_e": 2.73}, "Zr": {"coordination": 6.6, "bond_A": 2.131, "bader_charge_e": 2.69}, "O": {"coordination": 3.2, "bond_A": 2.104, "bader_charge_e": -1.35}}, "mean_anion_shifts_from_fluorite_A": {"tetragonal_along_a": 0.38, "polar_along_c": 0.25, "antipolar_along_c": 0.273}, "mean_stress_in_the_plane_GPa": -4.2, "rms_shift_from_the_pure_phase_A": 0.13}, "r²SCAN": {"a_b_c_A": [5.286, 5.006, 5.046], "angles_deg": [89.3, 89.2, 89.3]}, "PBEsol": {"a_b_c_A": [5.25, 4.99, 5.024], "angles_deg": [89.4, 89.3, 89.3]}, "LDA": {"a_b_c_A": [5.197, 4.952, 4.981], "angles_deg": [89.4, 89.3, 89.3]}, "gap_eV": {"r²SCAN+rVV10": 4.42, "r²SCAN": 4.45, "PBEsol": 3.74, "LDA": 3.75, "HSE06": 5.57}}, "monoclinic (P2₁/c)": {"search": "PET-MAD relaxed 18 starts, of which 18 kept this phase, and r²SCAN+rVV10 refined 2.", "r²SCAN+rVV10": {"a_b_c_A": [5.044, 5.148, 5.364], "angles_deg": [84.2, 88.0, 90.0], "volume_per_cation_site_A3": 34.62, "by_element": {"Ge": {"coordination": 5.5, "bond_A": 1.911, "bader_charge_e": 2.52}, "Hf": {"coordination": 6.3, "bond_A": 2.115, "bader_charge_e": 2.73}, "Zr": {"coordination": 6.2, "bond_A": 2.118, "bader_charge_e": 2.69}, "O": {"coordination": 3.1, "bond_A": 2.101, "bader_charge_e": -1.35}}, "mean_stress_in_the_plane_GPa": 0.9}, "r²SCAN": {"a_b_c_A": [5.059, 5.161, 5.387], "angles_deg": [84.1, 88.0, 90.1]}, "PBEsol": {"a_b_c_A": [5.042, 5.145, 5.361], "angles_deg": [84.2, 87.9, 89.9]}, "LDA": {"a_b_c_A": [4.998, 5.106, 5.306], "angles_deg": [84.3, 87.9, 89.9]}, "gap_eV": {"r²SCAN+rVV10": 4.53, "r²SCAN": 4.49, "PBEsol": 3.83, "LDA": 3.91, "HSE06": 5.66}, "last_filled_and_first_empty_levels'_shifts_from_the_polar_phase_eV": {"HSE06": [-0.12, -0.02]}}, "antipolar orthorhombic (Pbca)": {"search": "PET-MAD relaxed 21 starts, of which 21 kept this phase, and r²SCAN+rVV10 refined 2.", "r²SCAN+rVV10": {"a_b_c_A": [5.219, 5.034, 4.995], "angles_deg": [89.3, 90.1, 89.3], "volume_per_cation_site_A3": 32.8, "by_element": {"Ge": {"coordination": 5.8, "bond_A": 1.945, "bader_charge_e": 2.5}, "Hf": {"coordination": 6.8, "bond_A": 2.13, "bader_charge_e": 2.73}, "Zr": {"coordination": 6.8, "bond_A": 2.143, "bader_charge_e": 2.69}, "O": {"coordination": 3.4, "bond_A": 2.119, "bader_charge_e": -1.35}}, "mean_stress_in_the_plane_GPa": -1.1}, "r²SCAN": {"a_b_c_A": [5.234, 5.049, 5.009], "angles_deg": [89.3, 90.2, 89.4]}, "PBEsol": {"a_b_c_A": [5.213, 5.03, 4.99], "angles_deg": [89.3, 90.1, 89.3]}, "LDA": {"a_b_c_A": [5.169, 4.987, 4.95], "angles_deg": [89.4, 90.0, 89.3]}, "gap_eV": {"r²SCAN+rVV10": 4.01, "r²SCAN": 4.0, "PBEsol": 3.41, "LDA": 3.44, "HSE06": 5.16}, "last_filled_and_first_empty_levels'_shifts_from_the_polar_phase_eV": {"HSE06": [0.11, -0.3]}}, "tetragonal (P4₂/nmc)": {"search": "PET-MAD relaxed 19 starts, of which 19 kept this phase, and r²SCAN+rVV10 refined 3.", "r²SCAN+rVV10": {"a_b_c_A": [5.089, 5.063, 5.217], "angles_deg": [86.6, 89.1, 90.5], "volume_per_cation_site_A3": 33.54, "by_element": {"Ge": {"coordination": 4.0, "bond_A": 1.785, "bader_charge_e": 2.51}, "Hf": {"coordination": 6.3, "bond_A": 2.116, "bader_charge_e": 2.73}, "Zr": {"coordination": 6.6, "bond_A": 2.148, "bader_charge_e": 2.7}, "O": {"coordination": 3.1, "bond_A": 2.099, "bader_charge_e": -1.35}}, "mean_stress_in_the_plane_GPa": 0.6, "rms_shift_from_the_pure_phase_A": 0.25, "share_of_Hf_and_Zr_with_eight_bonds_of_those_that_vacancies_allow": 0.53}, "r²SCAN": {"a_b_c_A": [5.107, 5.076, 5.246], "angles_deg": [86.4, 89.0, 90.5]}, "PBEsol": {"a_b_c_A": [5.085, 5.06, 5.211], "angles_deg": [86.6, 89.1, 90.4]}, "LDA": {"a_b_c_A": [5.037, 5.018, 5.144], "angles_deg": [86.9, 89.3, 90.4]}, "gap_eV": {"r²SCAN+rVV10": 4.76, "r²SCAN": 4.75, "PBEsol": 4.21, "LDA": 4.22, "HSE06": 5.93}, "last_filled_and_first_empty_levels'_shifts_from_the_polar_phase_eV": {"HSE06": [-0.12, 0.24]}}, "best-oriented polar": {"search": "PET-MAD relaxed 20 starts, of which 18 kept this phase, and r²SCAN+rVV10 refined 3.", "r²SCAN+rVV10": {"a_b_c_A": [5.261, 4.993, 5.03], "angles_deg": [89.4, 89.3, 89.3], "volume_per_cation_site_A3": 33.03, "by_element": {"Ge": {"coordination": 5.5, "bond_A": 1.911, "bader_charge_e": 2.52}, "Hf": {"coordination": 6.5, "bond_A": 2.114, "bader_charge_e": 2.73}, "Zr": {"coordination": 6.6, "bond_A": 2.131, "bader_charge_e": 2.69}, "O": {"coordination": 3.2, "bond_A": 2.104, "bader_charge_e": -1.35}}, "mean_stress_in_the_plane_GPa": -4.2}, "r²SCAN": {"a_b_c_A": [5.286, 5.006, 5.046], "angles_deg": [89.3, 89.2, 89.3]}, "PBEsol": {"a_b_c_A": [5.25, 4.99, 5.024], "angles_deg": [89.4, 89.3, 89.3]}, "LDA": {"a_b_c_A": [5.197, 4.952, 4.981], "angles_deg": [89.4, 89.3, 89.3]}, "gap_eV": {"r²SCAN+rVV10": 4.42, "r²SCAN": 4.45, "PBEsol": 3.74, "LDA": 3.75, "HSE06": 5.57}, "last_filled_and_first_empty_levels'_shifts_from_the_polar_phase_eV": {"HSE06": [0.0, 0.0]}}, "non-polar orthorhombic (Pbcn)": {"not_found": "It wasn't found without stress, so it wasn't tried as a film."}}, "r²SCAN+rVV10_structure_of_the_polar_phase": {"cell_A": [[10.522, 0.051, 0.059], [0.072, 9.986, 0.059], [0.072, 0.051, 10.059]], "fractional_positions": {"Ge": "0.0289 0.9938 0.0094; 0.2194 0.4996 0.2672", "Hf": "0.0167 0.0087 0.4988; 0.9785 0.2371 0.7508; 0.0090 0.5032 0.5033; 0.9874 0.7421 0.2536; 0.2651 0.2398 0.5031; 0.2624 0.7363 0.4920; 0.4876 0.2515 0.2535; 0.4796 0.2445 0.7495; 0.5211 0.5125 0.9949; 0.5167 0.5052 0.4983; 0.4874 0.7407 0.2461; 0.7280 0.0119 0.7481; 0.7647 0.2427 0.9965; 0.7673 0.2390 0.4955; 0.7695 0.7504 0.0010", "Zr": "0.9879 0.2354 0.2421; 0.0185 0.5073 0.0019; 0.9844 0.7471 0.7503; 0.2400 0.0105 0.2501; 0.2311 0.0059 0.7570; 0.2672 0.2547 0.0103; 0.2317 0.5109 0.7448; 0.2704 0.7365 0.0017; 0.5090 0.0092 0.0007; 0.5131 0.0083 0.4973; 0.4805 0.7415 0.7419; 0.7363 0.0091 0.2434; 0.7398 0.5081 0.2486; 0.7367 0.5121 0.7485; 0.7641 0.7445 0.4999", "O": "0.1407 0.1421 0.1263; 0.1174 0.1459 0.3784; 0.1331 0.1468 0.6310; 0.0857 0.1214 0.8832; 0.0751 0.4077 0.1853; 0.1834 0.4100 0.4276; 0.0648 0.4086 0.6780; 0.1800 0.4063 0.9209; 0.1571 0.6273 0.1370; 0.1110 0.6360 0.3763; 0.1303 0.6469 0.6237; 0.1151 0.6482 0.8806; 0.0691 0.9064 0.1699; 0.1789 0.9043 0.4208; 0.0659 0.9115 0.6751; 0.1796 0.9092 0.9379; 0.3901 0.1224 0.1310; 0.3655 0.1070 0.3775; 0.3826 0.1057 0.6285; 0.3509 0.1178 0.8797; 0.3170 0.3662 0.1880; 0.4337 0.3381 0.4345; 0.3149 0.3426 0.6766; 0.4339 0.3465 0.9305; 0.4078 0.6271 0.1077; 0.3511 0.5996 0.3531; 0.3808 0.6055 0.6124; 0.3659 0.6048 0.8665; 0.3247 0.8504 0.1721; 0.4304 0.8354 0.4275; 0.3101 0.8394 0.6725; 0.4263 0.8508 0.9141; 0.6384 0.1471 0.1233; 0.6166 0.1470 0.3722; 0.6311 0.1490 0.6226; 0.6008 0.1432 0.8744; 0.5721 0.4126 0.1760; 0.6817 0.4073 0.4262; 0.5649 0.4133 0.6803; 0.6862 0.4114 0.9250; 0.6474 0.6450 0.1232; 0.6121 0.6422 0.3728; 0.6324 0.6435 0.6209; 0.6157 0.6517 0.8726; 0.5691 0.9102 0.1773; 0.6822 0.9120 0.4260; 0.5651 0.9101 0.6746; 0.6808 0.9138 0.9298; 0.8993 0.0966 0.1022; 0.8682 0.1044 0.3652; 0.8824 0.1047 0.6170; 0.8404 0.1282 0.8557; 0.8230 0.3369 0.1745; 0.9323 0.3396 0.4234; 0.8179 0.3457 0.6682; 0.9336 0.3466 0.9264; 0.8961 0.6101 0.1283; 0.8637 0.6070 0.3773; 0.8844 0.6097 0.6267; 0.8661 0.6163 0.8781; 0.8191 0.8381 0.1831; 0.9343 0.8418 0.4287; 0.8147 0.8425 0.6809; 0.9355 0.8625 0.9329"}}, "notes_on_the_results": {"doubts": ["The cell that is listed as the monoclinic phase is strongly distorted, and lies 29% of the way to the polar phase.", "The cell that is listed as tetragonal is so only on average. It has distorted with the cell's own period, and only 53% of the Hf and Zr that could have eight bonds keep them. An undistorted tetragonal phase would lie higher."]}, "run_times": ["one phase's search with PET-MAD, and its r²SCAN+rVV10 relaxations in our DFT code, 5 runs (96 atoms): 207 to 347 s each on 4 vCPUs (AMD EPYC).", "one phase's search with PET-MAD, and its r²SCAN+rVV10 relaxations in our DFT code, 5 runs (96 atoms): 261 to 378 s each on 8 vCPUs (AMD EPYC).", "tighter r²SCAN+rVV10 relaxations of the phases in our DFT code, 6 runs (96 atoms): 62 to 123 s each on 8 vCPUs (AMD EPYC, Intel Xeon).", "one phase's r²SCAN+rVV10 relaxations in our DFT code as a clamped film, with starts and steps from PET-MAD, 5 runs (96 atoms): 342 to 463 s each on 8 vCPUs (AMD EPYC, Intel Xeon).", "r²SCAN+rVV10 single points in our DFT code, with a search for lower electronic states and Bader charges (96 atoms): 2,444 s on 8 vCPUs (AMD EPYC 9755).", "the phases, bands and saddle relaxed again in r²SCAN, in our DFT code, with steps from PET-MAD (96 atoms): 2,331 s on 8 vCPUs (Intel Xeon).", "tighter r²SCAN relaxations of the phases in our DFT code (96 atoms): 266 s on 8 vCPUs (Intel Xeon).", "r²SCAN single points in our DFT code, with a search for lower electronic states (96 atoms): 1,799 s on 8 vCPUs (Intel Xeon).", "the phases, bands and saddle relaxed again in PBEsol, in our DFT code, with steps from PET-MAD (96 atoms): 1,358 s on 8 vCPUs (Intel Xeon).", "tighter PBEsol relaxations of the phases in our DFT code (96 atoms): 407 s on 8 vCPUs (Intel Xeon).", "PBEsol single points in our DFT code, with a search for lower electronic states (96 atoms): 203 s on 8 vCPUs (Intel Xeon).", "the phases, bands and saddle relaxed again in LDA, in our DFT code, with steps from PET-MAD (96 atoms): 1,649 s on 8 vCPUs (Intel Xeon).", "tighter LDA relaxations of the phases in our DFT code (96 atoms): 482 s on 8 vCPUs (Intel Xeon).", "LDA single points in our DFT code, with a search for lower electronic states (96 atoms): 204 s on 8 vCPUs (Intel Xeon).", "HSE06 single points in our DFT code, with a search for lower electronic states (96 atoms): 2,184 s on 16 vCPUs (AMD EPYC)."]}